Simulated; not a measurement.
{"formula": "Th7Rh3", "space_group": "P6_3mc", "property": "a structure, formation energy and energy above competing phases from up to four learned potentials", "method": {"name": "a look by learned potentials, starting from the crystal as relaxed in r²SCAN", "program": "UPET 0.3.1; MACE 0.3.16; ASE 3.30", "run_in": "the learned potential PET-MAD", "as_run": ["Learned potentials relaxed the crystal again, with its symmetry kept, so the structure and all values here come from their relaxations and not from DFT's. They give no moments and no gap. This is PET-MAD's structure."], "in_general": "Up to four learned potentials, and not DFT, relax the crystal, its elements and its likeliest competing phases: PET-MAD 1.6 and PET-OMATPES, which learned r²SCAN, and PET-OMat and MACE-MPA-0, which learned PBE. The first that suits it gives the values. None has dispersion or tells magnetic orders apart. For nine in ten dense, nonmagnetic crystals, volume was within 1% of r²SCAN's, and energy above competing phases within 25 meV per atom. ASE relaxes each structure, and our own scripts compare their energies. A gas is taken as a solid, with a fixed correction to r²SCAN's gas in the potentials that learned that functional."}, "notes": ["potential | learned from | space group | volume (Å³ per atom) | formation energy (eV per atom) | height above the lowest mixture (meV per atom)", "Fixed settings of the potentials' relaxations of a crystal and its competing phases, unless a run says otherwise: BFGS moves the atoms and the cell together, in steps of up to 0.15 Å, until the forces are under 0.003 eV/Å or ten energies in a row lie within 0.04 meV per atom. It stops after 300 steps, or fewer in a cell of over 20 atoms, and has then settled only if its energy moved by under 2 meV per atom in the last fifth of those steps."], "structure": {"cell": {"a": 9.999, "c": 6.303}, "sites": [["Th", "2b", "1/3", "2/3", 0], ["Th", "6c", 0.1276, 0.8724, 0.1743], ["Th", "6c", 0.4573, 0.5427, 0.4707], ["Rh", "6c", 0.1855, 0.8145, 0.726]], "relaxed_in": "r²SCAN", "starting_structure": "a measured one from the Crystallography Open Database"}, "values": {"volume_in_a_learned_potential_at_its_own_relaxed_structure_in_Å³_per_atom": 27.08, "formation_energy_in_a_learned_potential_at_its_own_relaxed_structures_in_eV_per_atom": -0.677, "energy_above_competing_phases_in_a_learned_potential_at_its_own_relaxed_structures_in_meV_per_atom": -22}, "notes_on_the_results": {"notes": ["Learned potentials relaxed the crystal again, with its symmetry kept, so the structure and all values here come from their relaxations and not from DFT's. They give no moments and no gap. This is PET-MAD's structure.", "Relaxed Th₇Rh₃: space group P6_3mc, 20 atoms in the primitive cell, 27.08 Å³ per atom, 11.85 g/cm³", "{\"group\": \"P6_3mc\", \"cell\": {\"a\": 9.94, \"c\": 6.329}, \"sites\": [[\"Th\", \"2b\", \"1/3\", \"2/3\", 0], [\"Th\", \"6c\", 0.1244, 0.8756, 0.1923], [\"Th\", \"6c\", 0.4571, 0.5429, 0.482], [\"Rh\", \"6c\", 0.1896, 0.8104, 0.7504]]}", "Neighbours: Th1 has 3 Rh at 2.94 Å and 12 Th at 3.61 to 3.91 Å. Th2 has 4 Rh (2 at 2.90, 1 at 3.01 and 1 at 3.71 Å) and 11 Th at 3.63 to 3.84 Å. Th3 has 4 Rh (2 at 2.88 and 2 at 3.52 Å, the nearest two 96° apart) and 11 Th at 3.49 to 3.91 Å. Rh has 9 Th (6 at 2.88 to 3.01 and 3 at 3.52 to 3.71 Å).", "PET-MAD | r²SCAN | P6_3mc | 27.08 | −0.677 | −22", "PET-OMATPES | r²SCAN | P6_3mc | 27.35 | −0.620 | −12", "PET-OMat | PBE | P6_3mc | 27.45 | −0.550 | 18", "MACE-MPA-0 | PBE | P6_3mc | 27.25 | −0.588 | −8", "Each potential's energies are on its own scale. It relaxed the elements too, and the listed phases that were likeliest to compete: 5 compounds of other formulas. In PET-MAD the energy above these competing phases is −22 meV per atom, which is the height above the mixture.", "In PET-MAD, the lowest mixture is 93% Th₅Rh₂ (from Alexandria, space group C2/c) and 7% ThRh (from the Materials Project, space group Cmcm), by atoms. In PET-OMATPES and MACE-MPA-0, it is 60% ThRh (from the Materials Project, space group Cmcm) and 40% elemental Th (space group Fm-3m), by atoms. In PET-OMat, it is 80% Th₃Rh (from Alexandria, space group Cmcm) and 20% ThRh (from the Materials Project, space group Cmcm), by atoms.", "Relaxing the crystal took 19 steps in PET-MAD, 15 steps in PET-OMATPES (from PET-MAD's result), 12 steps in PET-OMat and 10 steps in MACE-MPA-0."]}, "run_times": {"this_calculation": ["The learned potentials MACE-MPA-0, PET-MAD, PET-OMat and PET-OMATPES, relaxation in each, 10 runs: from 21 s (20 atoms) to 39 s (6 atoms) on 4 vCPUs (AMD EPYC), summing to 5.0 min."]}}